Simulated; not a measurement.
{"formula": "CuIn3P2Te2", "space_group": "P-4m2", "property": "self-trapping of a carrier as a small polaron", "of": {"carrier": "hole"}, "method": {"name": "r²SCAN+rVV10 supercell at one k-point, searched from several distortions in PBEsol, with the carrier's self-interaction avoided by taking its energy from an orbital of the distorted, neutral cell and its forces from a run with a twentieth of it", "program": "VASP 6.6.1, with our DFT code for the permittivities", "known_error": "In 34 cases in oxides and halides, of which only three were free holes, it agreed with measurement on whether a carrier traps itself."}, "notes": ["A starting distortion around a single atom was calculated for Cu, Te and P, and for no other element.", "Only a few of the crystal's bonds and sites were distorted, so a trap elsewhere isn't ruled out.", "The values leave out spin–orbit coupling.", "The remaining notes are on the crystal's structure and ground state.", "The ground state's two gaps alone don't show whether spin–orbit coupling has inverted the bands.", "r²SCAN+rVV10 puts Cu's and Ag's filled d levels too high, so such a compound's gap is typically 0.6 to 1.1 eV too narrow, and can close.", "With spin–orbit coupling a gap in r²SCAN+rVV10 is usually too narrow, unless the bands are inverted, so it needn't be nearer the real one than the gap without."], "values": {"trapping_energy_eV": 0.0}, "structure": {"cell": {"a": 4.262, "c": 12.137}, "sites": [["Cu", "1a", 0, 0, 0], ["In", "1d", 0, 0, 0.5], ["In", "2f", 0.5, 0.5, 0.2639], ["P", "2g", 0, 0.5, 0.3817], ["Te", "2g", 0, 0.5, 0.8845]], "relaxed_in": "r²SCAN+rVV10", "starting_structure": "a calculated one, made by putting other elements into a structure from the Materials Project or the Crystallography Open Database and relaxing it with the learned potential PET-OMat"}, "ground_state": {"method": "r²SCAN+rVV10", "program": "our DFT code", "energy_above_hull_meV_per_atom": 12, "magnetic_order": "none"}, "notes_on_the_results": {"notes": ["The supercell has 48 atoms, and its images lie 9.5 Å apart. In that cell, at one mean-value k-point, away from Γ, VASP relaxed six starting distortions with PBEsol, in which none bound the hole, and then the likeliest of them with r²SCAN+rVV10. In r²SCAN+rVV10, at that k-point, the undistorted cell's highest filled orbital is 51% on Cu, 39% on Te and 7% on In, counting only what lies within spheres about the atoms.", "No self-trapped hole was found. From the likeliest starting structure it spread too far to count as localised in both functionals, even when the forces that it exerts on the atoms were artificially increased. So the trapping energy is given as 0. A large polaron, wider than the cell, isn't ruled out."]}, "run_times": {"this_property": ["Our DFT code, r²SCAN single point, 2 runs (8 atoms): 10 s (50 k-points) and 14 s (243 k-points) on 4 vCPUs (AMD EPYC).", "Our DFT code, r²SCAN single point with band energies, 3 runs (8 atoms, 100 k-points): from 11 s (bands at 3 k-points) to 25 s (bands at 78 k-points) on 4 vCPUs (AMD EPYC), summing to 48 s.", "Our DFT code, r²SCAN DFPT permittivity and Born charges with their ground state (8 atoms, 36 k-points): 4.1 min on 4 vCPUs (AMD EPYC).", "Our DFT code, r²SCAN DFPT Γ-point phonons with their ground state (8 atoms, 36 k-points): 12 min on 4 vCPUs (AMD EPYC)."]}}